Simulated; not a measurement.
{"series": "A molecule breaks one of a surface atom's bonds (the etchant: HF; the proton's relay: NH₃; the surface: amorphous SiO₂ with 4.1 F per nm²; the site: 2; the atom's end groups at first: F₂; the kind of bond: one to the solid; the earlier steps' gas: HF)", "what_changes": "the number of earlier steps on that atom", "about": "These values are gathered from the members' own records, and the series may have further members that aren't given here. A pair of members is compared in the methods that have both. The methods disagree on it if two put it in opposite orders, each by more than any stated margin, and it's otherwise too close to tell if one is within that margin. Signs are counted likewise. A percentage is null where the mean size is within the margin. Agreement between methods doesn't show that they're right.", "quantities": [{"quantity": "the adsorption energy, in eV", "methods_and_checks": ["Plane-wave PAW DFT on slabs in VASP 6.6.1, with no zero-point terms. A learned potential proposed the structures, r²SCAN+rVV10 converged them, and any other method is a single point on those. Where 17 saddles from the same search were set against experiments, mostly for small molecules on silicon and metals, r²SCAN+rVV10's energy from the gas was off by 0.38 eV on average (70% of their mean size), and too low in 16. Against seven measured activation energies of eliminations from silanes, halodisilanes and germanes in the gas, r²SCAN+rVV10 with zero-point terms was off by 0.18 eV on average (8%), and missed our mark on the changes between like reactions (0.28 eV off, or about 100% of their mean size). On those molecules ωB97M-V (7%) and CCSD(T) (5%) met our marks. The highest step of one atom's removal didn't predict the measured activation energies of eight whole etches of Si and SiO₂, and missed our mark. Three of those, all by halogens or their atoms, had a stage for which no path to a stable product was found, and the other five were off by 0.8 eV on average (about 80%). These checks, and any counts of repeated searches, are from calculations in our DFT code, another code. The quickest 26 of 28 steps that were searched afresh in both codes had the same sort of outcome, though in one a search found only a part of the path. Their r²SCAN+rVV10 barriers and other energies differed by a mean 0.018 eV (under 2%), and by at most 0.05 eV but for two reaction energies (0.13 and 0.28 eV), whose searches probably found different products. The other 2 weren't compared. RPBE has no dispersion term, so can put a state that dispersion binds, as it does a large adsorbed molecule, far too high. The methods' agreement is therefore also counted without it. A value “on a cluster” is a hybrid's on the slab, corrected to the named method on a cluster that is cut from it, and so isn't independent of that hybrid's."], "members": [{"member": "0, (*O)₂SiF₂, bond to *O (a back bond)", "note": "Its own record lists a doubt. Its path starts with one bond already parted, for which no saddle was located.", "r²SCAN+rVV10": -1.41, "CCSD(T) on a cluster": -1.07, "HSE06-D3(BJ)": -1.21, "rev-vdW-DF2": -1.27, "RPBE": -0.23, "ωB97M-V on a cluster": -1.12}, {"member": "1, (*O)SiF₃, bond to *O (a back bond)", "note": "Its own record lists a doubt. Its path starts with one bond already parted, for which no saddle was located.", "r²SCAN+rVV10": -1.44, "CCSD(T) on a cluster": -1.04, "HSE06-D3(BJ)": -1.2, "rev-vdW-DF2": -1.25, "RPBE": -0.44, "ωB97M-V on a cluster": -1.14}], "agreement": {"margin": 0.03, "all methods but CCSD(T) on a cluster and RPBE and ωB97M-V on a cluster": {"on_each_member's_sign": {"agree": 2, "disagree": 0}, "on_each_pair's_order": {"agree": 0, "disagree": 0, "too_close_to_tell": 1}}, "all methods": {"on_each_member's_sign": {"agree": 2, "disagree": 0}, "on_each_pair's_order": {"agree": 0, "disagree": 0, "too_close_to_tell": 1}}, "HSE06-D3(BJ) against r²SCAN+rVV10": {"on_each_member's_sign": {"agree": 2, "disagree": 0}, "on_each_pair's_order": {"agree": 0, "disagree": 0, "too_close_to_tell": 1}, "mean_difference": 0.22, "mean_absolute_difference_as_percent_of_the_mean_size": 15.4, "mean_absolute_difference_in_changes_between_members_as_percent_of_their_mean_size": 133.3}, "rev-vdW-DF2 against r²SCAN+rVV10": {"on_each_member's_sign": {"agree": 2, "disagree": 0}, "on_each_pair's_order": {"agree": 0, "disagree": 0, "too_close_to_tell": 1}, "mean_difference": 0.165, "mean_absolute_difference_as_percent_of_the_mean_size": 11.6, "mean_absolute_difference_in_changes_between_members_as_percent_of_their_mean_size": 166.7}, "CCSD(T) on a cluster against r²SCAN+rVV10": {"on_each_member's_sign": {"agree": 2, "disagree": 0}, "on_each_pair's_order": {"agree": 0, "disagree": 0, "too_close_to_tell": 1}, "mean_difference": 0.37, "mean_absolute_difference_as_percent_of_the_mean_size": 26.0, "mean_absolute_difference_in_changes_between_members_as_percent_of_their_mean_size": 200.0}, "RPBE against r²SCAN+rVV10": {"on_each_member's_sign": {"agree": 2, "disagree": 0}, "on_each_pair's_order": {"agree": 0, "disagree": 0, "too_close_to_tell": 1}, "mean_difference": 1.09, "mean_absolute_difference_as_percent_of_the_mean_size": 76.5, "mean_absolute_difference_in_changes_between_members_as_percent_of_their_mean_size": 600.0}, "ωB97M-V on a cluster against r²SCAN+rVV10": {"on_each_member's_sign": {"agree": 2, "disagree": 0}, "on_each_pair's_order": {"agree": 0, "disagree": 0, "too_close_to_tell": 1}, "mean_difference": 0.295, "mean_absolute_difference_as_percent_of_the_mean_size": 20.7, "mean_absolute_difference_in_changes_between_members_as_percent_of_their_mean_size": 33.3}}}, {"quantity": "the reaction energy, in eV", "methods_and_checks": ["Plane-wave PAW DFT on slabs in VASP 6.6.1, with no zero-point terms. A learned potential proposed the structures, r²SCAN+rVV10 converged them, and any other method is a single point on those. Where 17 saddles from the same search were set against experiments, mostly for small molecules on silicon and metals, r²SCAN+rVV10's energy from the gas was off by 0.38 eV on average (70% of their mean size), and too low in 16. Against seven measured activation energies of eliminations from silanes, halodisilanes and germanes in the gas, r²SCAN+rVV10 with zero-point terms was off by 0.18 eV on average (8%), and missed our mark on the changes between like reactions (0.28 eV off, or about 100% of their mean size). On those molecules ωB97M-V (7%) and CCSD(T) (5%) met our marks. The highest step of one atom's removal didn't predict the measured activation energies of eight whole etches of Si and SiO₂, and missed our mark. Three of those, all by halogens or their atoms, had a stage for which no path to a stable product was found, and the other five were off by 0.8 eV on average (about 80%). These checks, and any counts of repeated searches, are from calculations in our DFT code, another code. The quickest 26 of 28 steps that were searched afresh in both codes had the same sort of outcome, though in one a search found only a part of the path. Their r²SCAN+rVV10 barriers and other energies differed by a mean 0.018 eV (under 2%), and by at most 0.05 eV but for two reaction energies (0.13 and 0.28 eV), whose searches probably found different products. The other 2 weren't compared. RPBE has no dispersion term, so can put a state that dispersion binds, as it does a large adsorbed molecule, far too high. The methods' agreement is therefore also counted without it. A value “on a cluster” is a hybrid's on the slab, corrected to the named method on a cluster that is cut from it, and so isn't independent of that hybrid's."], "members": [{"member": "0, (*O)₂SiF₂, bond to *O (a back bond)", "note": "Its own record lists a doubt.", "r²SCAN+rVV10": -0.39, "CCSD(T) on a cluster": -0.3, "HSE06-D3(BJ)": -0.3, "rev-vdW-DF2": -0.31, "RPBE": -0.11, "ωB97M-V on a cluster": -0.34}, {"member": "1, (*O)SiF₃, bond to *O (a back bond)", "note": "Its own record lists a doubt. It's to the lowest product found. The path's own is -0.20 eV in r²SCAN+rVV10.", "r²SCAN+rVV10": -0.27, "HSE06-D3(BJ)": -0.23, "rev-vdW-DF2": -0.3, "RPBE": -0.63}], "agreement": {"margin": 0.03, "all methods but CCSD(T) on a cluster and RPBE and ωB97M-V on a cluster": {"on_each_member's_sign": {"agree": 2, "disagree": 0}, "on_each_pair's_order": {"agree": 0, "disagree": 0, "too_close_to_tell": 1}}, "all methods": {"on_each_member's_sign": {"agree": 2, "disagree": 0}, "on_each_pair's_order": {"agree": 0, "disagree": 1}}, "HSE06-D3(BJ) against r²SCAN+rVV10": {"on_each_member's_sign": {"agree": 2, "disagree": 0}, "on_each_pair's_order": {"agree": 1, "disagree": 0}, "mean_difference": 0.065, "mean_absolute_difference_as_percent_of_the_mean_size": 19.7, "mean_absolute_difference_in_changes_between_members_as_percent_of_their_mean_size": 41.7}, "rev-vdW-DF2 against r²SCAN+rVV10": {"on_each_member's_sign": {"agree": 2, "disagree": 0}, "on_each_pair's_order": {"agree": 0, "disagree": 0, "too_close_to_tell": 1}, "mean_difference": 0.025, "mean_absolute_difference_as_percent_of_the_mean_size": 16.7, "mean_absolute_difference_in_changes_between_members_as_percent_of_their_mean_size": 91.7}, "RPBE against r²SCAN+rVV10": {"on_each_member's_sign": {"agree": 2, "disagree": 0}, "on_each_pair's_order": {"agree": 0, "disagree": 1}, "mean_difference": -0.04, "mean_absolute_difference_as_percent_of_the_mean_size": 97.0, "mean_absolute_difference_in_changes_between_members_as_percent_of_their_mean_size": 533.3}}}]}